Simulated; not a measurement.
{"formula": "MnSb4", "space_group": "C2/m", "property": "electric field gradients and quadrupole couplings", "method": {"name": "r²SCAN+rVV10", "program": "dft", "known_error": "In our tests on 74 crystals, none a known magnet or with a U, 83 quadrupole couplings lay typically 10% from the measured ones, but small ones can be far off, and in four salts with nearly degenerate d orbitals Fe's Mössbauer splittings were mostly 1.6 to 3 times too large."}, "notes": ["The gradients are for atoms at rest. Vzz is the tensor's principal value of largest size. A coupling is the size of eQVzz/h, for the isotope's tabulated quadrupole moment Q (Stone, IAEA, INDC(NDS)-0833, 2021). A site's number counts its element's sites in the structure's order.", "Spin–orbit coupling is left out, which can move the gradients at and beside Sb. In our tests it moved some heavy elements' by next to nothing, and Bi's in Bi₂Se₃ by over half.", "The gradients are those of the magnetic state, whose order, uneven filling of the orbitals or slight distortion can give a site a gradient or an asymmetry that the structure's symmetry forbids. Where it makes a site's atoms differ, the largest is given. An NQR line leaves out the hyperfine field of that order, which would split it.", "The remaining notes are on the crystal's structure and ground state.", "r²SCAN+rVV10 can give a metal moments that are too large, or that the real one lacks, and can choose the wrong order."], "caution": "Some of these results are doubtful; see the notes after them.", "values": {"sites": {"Mn": {"Vzz_1e21_V_per_m2": -2.26, "asymmetry": 0.73, "isotope": "55Mn", "quadrupole_coupling_size_MHz": 18.0, "highest_NQR_line_MHz": 4.98}, "Sb1": {"Vzz_1e21_V_per_m2": -12.5, "asymmetry": 0.08, "Vzz_axis": "towards a neighbouring Mn", "isotope": "121Sb", "quadrupole_coupling_size_MHz": 164, "highest_NQR_line_MHz": 49.1}, "Sb2": {"Vzz_1e21_V_per_m2": -30.5, "asymmetry": 0.45, "Vzz_axis": "along b", "isotope": "121Sb", "quadrupole_coupling_size_MHz": 401, "highest_NQR_line_MHz": 116}}}, "structure": {"cell": {"a": 12.23, "b": 4.232, "c": 5.786, "beta": 107.82}, "sites": [["Mn", "2a", 0, 0, 0], ["Sb", "4i", 0.2209, 0, 0.3187], ["Sb", "4i", 0.4412, 0, 0.2385]], "relaxed_in": "r²SCAN+rVV10", "starting_structure": "a guess, made by putting other elements into another crystal's structure, and relaxing or resizing it with learned potentials"}, "ground_state": {"method": "r²SCAN+rVV10", "program": "dft", "energy_above_hull_meV_per_atom": 94, "magnetic_order": "antiferromagnetic"}, "notes_on_the_results": {"notes": ["By Löwdin's projections, Sb1's p orbital along the axis of Vzz holds 1.19 electrons, and the two across it 1.04 each on average; Sb2's p orbital along the axis of Vzz holds 1.41 electrons, and the two across it 1.04 each on average. These counts move charge from anions to cations, so they compare only between sites with like neighbours, and to about 0.03 electron. In our tests such counts followed large changes of a gradient, but not always those of about 10%.", "At Mn, a coarser mesh of k-points may change the gradient by up to a quarter, or by 0.04 × 10²¹ V/m² where it is small."]}, "run_times": {"this_property": ["r²SCAN+rVV10 single point with electric field gradients, 2 runs (10 atoms, spin-polarised): 98 s (756 k-points) and 3.9 min (1,470 k-points) on 16 vCPUs (AMD EPYC).", "r²SCAN+rVV10 single point (10 atoms, 384 k-points, spin-polarised): 82 s on 16 vCPUs (AMD EPYC).", "Together these used 1.8 vCPU-hours."]}}